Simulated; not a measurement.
{"property": "binding of a point defect to a dislocation", "host": "GaN", "host_structure": "wurtzite", "dislocation": "perfect basal screw dislocation", "burgers_vector": "1/3⟨11-20⟩, 3.18 Å long", "line": "⟨11-20⟩", "form": "shuffle set, in the middle of a six-membered ring (rings as seen along the line)", "defect": "interstitial Be", "series": ["Interstitials at the perfect basal screw dislocation (shuffle set) in GaN, by defect", "Interstitial Be at the dislocations of GaN, by dislocation"], "definition": "The defect's energy in the perfect crystal less that at its best place found at the core, each over the same cell without it, so that a positive value means attraction. The defect is defined by the atoms added and removed, and may take any shape. The main value has the Fermi level at the middle of each method's own gap, and on each side the charge that HSE06 makes stable there, among those found. The cores' own bands keep their filling.", "cell": "A periodic cell of 576 atoms, 12.7 Å long along the line, has two straight dislocations of opposite sign. Each lies 16 Å from the nearest other, and the cell was strained to cancel its mean stress, except along the line. They were begun undissociated, and the cell is too small for widely split partials. One dislocation takes the defect.", "method": "Plane-wave PAW DFT in our DFT code, at 0 K, with no vibrations or spin–orbit coupling. Every run has a cutoff of 330 eV (the middle of its fade, and below the program's default for many elements) and Gaussian smearing of 0.01 eV. r²SCAN relaxed the structures, at its own lattice. The values in HSE06 and a dielectric-dependent r²SCAN hybrid (18.4% exact exchange, which is 1/ε∞ in r²SCAN) are single points on those. Each supercell's energy follows our DFT code's search for lower electronic states, magnetic ones included. The reference is a perfect supercell of 576 atoms with the same length along the line. Forces are under 0.02 eV/Å, at the k-point (¼, ¼, ¼). Charged cells have Kumagai and Oba's correction, with r²SCAN's static permittivity (a mean of 9.9), and the two cells are aligned by the potential at the atoms farthest from the cores. A charge counts only where our own test finds its carriers bound to the defect, and not spread through the cell or along a core. A carrier that only a hybrid's own relaxation would trap is missed.", "search": "At the core the learned potential PET-MAD made 96 relaxations, from unlike hollows and other places and from random leaps. At each charge of the main search another learned potential relaxed 76 starts. In 160 more in all, the interstitial had changed places with a near atom. DFT relaxed 17 structures: the lowest of those, and at other charges its own lowest and some with a bond opened. The perfect crystal was searched likewise, with 6 in DFT.", "known_errors": "This kind of calculation missed its small check against measurements. In Si, r²SCAN binds neutral O 44% and neutral B 90% more strongly than measured, and neutral Au 53% more weakly, though measurements average over sites. A weaker check of sites, mostly against images of nitride alloys, passed with 9 of 10: in eight cases in GaN, AlN and diamond (four from one experiment) r²SCAN puts the solute on the observed side of the core, as its size alone would, and in GaN it picks the dislocation that gathers more Al, but not the one that gathers more Mg. Binding energies in other hosts, and the charge levels, are unchecked. In 15 repeats, a cell with 1.8 times the atoms changed r²SCAN's binding by 0.025 eV (3%) on average, and by up to 0.08 eV (20%) for a charged dopant in GaAs. In 5, a longer line changed it by 0.016 eV (1%) on average. In 29 random cases, two searches from different seeds, one twice as wide and neither with exchanges of atoms, gave main values within 0.05 eV in 25. For a vacancy and an interstitial in SiC they differed by 0.6 and 0.7 eV (19 and 66%). In 6 cases the energy at some charge differed by over 0.1 eV, so the other charges and the levels are less sure. On 67 bindings in 14 semiconductors, r²SCAN in VASP differed by 0.024 eV (2%) on average, and at most by 0.18 eV (43%), for Cu in InP. That leaves out five in which VASP ended in another spin state, and those in which it gave no value. In 58 tests of r²SCAN, PBEsol and RPBE on small cells, these settings gave forces within 0.5% of those at 600 eV with the default cores.", "doubts": ["Some of these results are doubtful; see the notes after them."], "charge": {"at_the_core": 2, "in_the_perfect_crystal": 2}, "binding_energy_eV": {"r²SCAN": 2.24, "HSE06": 2.31, "dielectric-dependent r²SCAN hybrid": 2.62}, "agreement": "All find attraction. They span 0.38 eV, or 16% of their mean size.", "by_charge": {"+2": {"r²SCAN at the core": "3 N at 1.55–1.71 Å, 0.0 μB", "r²SCAN in the perfect crystal": "3 N at 1.68 Å, 0.0 μB", "binding_eV": {"r²SCAN": 2.24, "HSE06": 2.31}}, "+1": {"r²SCAN at the core": "3 N at 1.55–1.69 Å, 1.0 μB", "r²SCAN in the perfect crystal": "leaves electrons in a band"}, "0": {"r²SCAN at the core": "3 N at 1.56–1.70 Å, 0.0 μB", "r²SCAN in the perfect crystal": "leaves electrons in a band"}, "−2": {"r²SCAN at the core": "leaves electrons in a band", "r²SCAN in the perfect crystal": "not calculated"}}, "charge_levels": {"about": "Transitions between the charges that count, in eV above the perfect crystal's valence edge, so with no shallow, hydrogen-like ones. HSE06 has only the charges that r²SCAN makes stable in or near its gap, at the core or in the crystal. The core's are given only within the window in which the clean core stays neutral, as judged by the clean array's bands and by opening a bond to trap two carriers, with like trials of one. Here it's narrowed by a deeper trap, which separate runs found by relaxing a guest's charged form without the guest.", "r²SCAN": {"crystal's_gap": 2.37, "in_the_perfect_crystal": "none found", "window": [0.16, 2.15], "at_the_core": {"+2/+1": 1.33, "+1/0": 1.55}, "binding_eV_with_the_Fermi_level_at_the_window's_ends": [2.24, 3.66]}, "HSE06": {"crystal's_gap": 3.21, "in_the_perfect_crystal": "none found", "window": [0.24, 2.98], "at_the_core": {"+2/+1": 1.92, "+1/0": 2.07}, "binding_eV_with_the_Fermi_level_at_the_window's_ends": [2.31, 4.28]}}, "by_place": {"about": "r²SCAN's binding at each unlike place that it relaxed, with the charge +2 there and in the perfect crystal.", "columns": ["x from the core's middle (Å)", "y", "the clean site's volume (% over the crystal's)", "nearest atoms", "binding (eV)"], "rows": [[1.4, -1.7, 0.4, "3 N at 1.55–1.71 Å", 2.24], [0.3, -1.6, 1.0, "3 N at 1.55–1.67 Å", 1.99], [0.2, -1.6, 1.0, "3 N at 1.55–1.71 Å", 1.94], [0.8, -0.6, 1.3, "3 N at 1.61–1.70 Å", 1.77], [-0.5, 0.4, 1.8, "3 N at 1.57–1.77 Å", 1.11]]}, "structures_in_r²SCAN": {"about": "Of the main states. Atoms are given in Å from the guest, with z along the line, and at the core y normal to (0001). The crystal's nearest neighbours are 1.95 Å apart. An interstitial's clean site is the six nearest atoms of the clean cell. A Löwdin charge depends on its basis, and suits only a comparison of the two places.", "clean_core": {"period_ang": 3.18, "in_6.37_ang_of_line": {"rings_of_3_4_5_or_7_atoms": {}, "atoms_without_their_four_usual_neighbours": {}}, "shortest_and_longest_bonds_ang": {"Ga–N": [1.9, 2.14]}, "least_and_greatest_bond_angle_deg": [91, 130]}, "at_the_core": {"ang_from_the_core's_middle": 2.2, "clean_site's_Voronoi_volume_percent_over_the_crystal's": 0.4, "electron's_potential_energy_at_the_clean_site_over_the_far_atoms'_eV": 0.02, "nearest_atoms": "3 N at 1.55–1.71 Å", "host_atoms_that_moved_over_0.3_bonds": 7, "Lowdin_charge_e": 1.61, "moment_added_to_the_cell_muB": 0.0, "charge_correction_eV": 0.34, "atoms": ["Be 0.00 0.00 0.00", "N 0.77 0.03 -1.34", "N 0.72 0.10 1.52", "N -1.70 0.16 0.08", "Ga -0.89 1.03 1.71", "N -0.27 -2.42 0.09", "Ga 0.70 -1.88 -1.52", "Ga 0.68 -1.81 1.75", "Ga -2.09 -1.76 -0.13", "Ga -0.30 0.83 -2.65", "Ga 2.49 0.83 -1.04", "N -0.54 2.87 1.31", "Ga 2.40 0.85 2.10", "Ga 0.51 3.35 -0.42", "Ga -3.28 1.05 0.18", "N -0.43 2.76 -2.05", "N 3.42 0.21 0.53"]}, "in_the_perfect_crystal": {"nearest_atoms": "3 N at 1.68 Å", "host_atoms_that_moved_over_0.3_bonds": 0, "Lowdin_charge_e": 1.62, "moment_added_to_the_cell_muB": 0.0, "charge_correction_eV": 0.38, "atoms": ["Be 0.00 0.00 0.00", "N -1.66 0.22 0.00", "N 0.83 0.22 -1.44", "N 0.83 0.22 1.44", "Ga -1.02 1.01 -1.75", "Ga -1.02 1.01 1.75", "Ga 2.03 1.01 0.00", "Ga 0.93 -1.82 -1.61", "Ga 0.93 -1.82 1.62", "Ga -1.87 -1.82 0.00", "N 1.84 -2.37 0.00", "N -0.92 -2.37 -1.60", "N -0.92 -2.37 1.60", "N 1.85 2.89 0.00", "N -0.93 2.89 -1.61", "N -0.93 2.89 1.61"]}}, "notes_on_the_results": {"doubts": ["Atoms over two bonds from the defect moved by up to 1.2 Å, so the core has shifted or been rebuilt, and the value holds for one defect in each 13 Å of line."]}, "run_times": ["r²SCAN relaxation of the host alone in the dipole's cell, with a search for lower electronic states, in our DFT code (576 atoms): 417 s on 32 vCPUs (AMD EPYC).", "a search of a defect's sites and shapes, with the learned potential PET-MAD, 2 runs (576 atoms): 587 to 1,030 s each on 16 vCPUs (AMD EPYC).", "r²SCAN relaxation of the defect in the dipole's cell, with a search for lower electronic states, in our DFT code, 17 runs (577 atoms): 31 to 104 s each on one H100.", "relaxations with a learned potential, and not DFT, 11 runs (577 atoms): 6 to 33 s each on one shared H100.", "r²SCAN relaxation of the host after the guest has left, in the dipole's cell, with a search for lower electronic states, in our DFT code, 3 runs (576 atoms): 40 to 44 s each on one H100.", "HSE06 single point of the defect in the dipole's cell, with a search for lower electronic states, in our DFT code, 3 runs (577 atoms): 64 to 68 s each on one H100.", "HSE06 single point of the host alone in the dipole's cell, with a search for lower electronic states, in our DFT code (576 atoms): 57 s on one H200.", "r²SCAN relaxation of carriers that the clean core traps, in the dipole's cell, with a search for lower electronic states, in our DFT code, 4 runs (576 atoms): 450 to 2,179 s each on 32 vCPUs (AMD EPYC, Intel Xeon).", "dielectric-dependent r²SCAN hybrid single point of the defect in the dipole's cell, with a search for lower electronic states, in our DFT code (577 atoms): 76 s on one H100.", "dielectric-dependent r²SCAN hybrid single point of the host alone in the dipole's cell, with a search for lower electronic states, in our DFT code (576 atoms): 71 s on one H200.", "r²SCAN relaxation of the host alone in the perfect supercell, with a search for lower electronic states, in our DFT code (576 atoms): 513 s on 32 vCPUs (AMD EPYC).", "r²SCAN relaxation of the defect in the perfect supercell, with a search for lower electronic states, in our DFT code, 6 runs (577 atoms): 29 to 59 s each on one H100.", "HSE06 single point of the defect in the perfect supercell, with a search for lower electronic states, in our DFT code (577 atoms): 63 s on one H100.", "HSE06 single point of the host alone in the perfect supercell, with a search for lower electronic states, in our DFT code (576 atoms): 57 s on one H200.", "dielectric-dependent r²SCAN hybrid single point of the defect in the perfect supercell, with a search for lower electronic states, in our DFT code (577 atoms): 76 s on one H100.", "dielectric-dependent r²SCAN hybrid single point of the host alone in the perfect supercell, with a search for lower electronic states, in our DFT code (576 atoms): 70 s on one H200."]}